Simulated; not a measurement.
{"material": "Ti(0001) on Sc₂Si₂O₇(110) (thortveitite structure)", "family": "metal films on ceramics with which they would react", "design": {"metal": "Ti(0001)", "substrate": "Sc2Si2O7(110)"}, "interface": "Ti(0001) on Sc₂Si₂O₇(110) (thortveitite structure)", "metal_structure": "hcp", "model": "A clean film on a clean face, at 0 K. It is strained to a common cell with at least six of its atoms to a layer, and never to a smaller one or a multiple of that, even where the two lattices match, so it usually meets the face at many different sites. The work of adhesion is the work to part them, or twice the metal's surface energy if that is less. The contact angle follows from it by the Young–Dupré equation.", "method": "r²SCAN+rVV10 with PAW at 450 eV, in the DFT code. The learned potential PET-MAD searched for the face's reconstruction and the film's placing, and DFT relaxed the lowest that it found, with the ceramic's lower half held and the film's outer layers rigid. There is no dipole correction. Each material's crystal and surface energy, and an insulator's band edges, were calculated once beforehand, and aren't among this design's timed runs.", "check_against_measurements": {"summary": "This method failed its check. On 45 pairs that would react, changes in the work of adhesion were 1.3 J/m² from those of liquid drops, mostly read at second hand, where 0.45 was allowed and predicting none gives 0.94. Under half of the large changes had the right sign. The drops' works were divided by 0.78, for temperature. A real drop lies on the products of its reaction, while this film lies on the unreacted crystal. The angle was not scored, and the height and any barrier are unchecked.", "properties": {}}, "work_of_adhesion_J_per_m2": 1.9, "work_to_part_J_per_m2": 1.9, "work_to_part_before_sides_relax_J_per_m2": 2.91, "work_to_part_by_PET_MAD_J_per_m2": 1.71, "given_back_as_sides_relax_J_per_m2": {"film": 0.33, "ceramic": 0.68}, "contact_angle_degrees": 102, "metal_surface_energy_J_per_m2": 2.4, "ceramic_surface_energy_mean_of_both_faces_J_per_m2": 1.24, "first_layer_above_highest_ceramic_atom_angstrom": 1.67, "first_layer_to_nearest_ceramic_atom": {"Ti–O": {"least_angstrom": 2.04, "mean_angstrom": 2.33, "film_atoms": 10, "film_atoms_near_the_least": 8, "near_means_within_angstrom": 0.35}, "Ti–Sc": {"least_angstrom": 2.79, "mean_angstrom": 3.15, "film_atoms": 10, "film_atoms_near_the_least": 6, "near_means_within_angstrom": 0.35}, "Ti–Si": {"least_angstrom": 2.81, "mean_angstrom": 3.41, "film_atoms": 10, "film_atoms_near_the_least": 3, "near_means_within_angstrom": 0.35}}, "in_the_top_angstrom_of_a_cell_of_the_bare_face": "2 O, 1 Sc and 1 Si", "area_angstrom2": 74.3, "film_principal_strains": [0.049, -0.0465], "angle_as_laid_between_film_shortest_in_plane_bond_and_face_shortest_repeat_degrees": 0.0, "k_mesh": [4, 3, 1], "electron_barrier_with_HSE06_edges_eV": 1.27, "ceramic_HSE06_gap_on_its_mesh_eV": 6.42, "barrier_range_over_the_middle_atoms_eV": 0.34, "barrier_definition": "The bulk's HSE06 conduction edge, lined up on the electrostatic potential at the slab's middle atoms, less the slab's r²SCAN+rVV10 Fermi level. The range is the span of those atoms' line-ups. That span is between single sites of a thin, relaxed slab, and isn't the mean's error. In 173 test designs the innermost atoms alone moved the mean by at most about 0.25 eV.", "bulk_HSE06_and_r2SCAN_edges_seconds_on_16_CPUs": 15, "crystals": ["Sc₂Si₂O₇ is indexed in C2/m, with a = 6.503 Å, b = 8.477 Å, c = 4.677 Å, β = 102.8°, as DFT relaxed it. It started from the Crystallography Open Database's entry 1528085, which PET-MAD relaxed first."], "structure_relaxed_by_PET_MAD": {"cell_angstrom": [[-5.395, 5.293, 0.0], [-8.635, -5.293, 0.0], [0.0, 0.0, 29.11]], "elements": ["O", "O", "O", "O", "O", "O", "Sc", "Sc", "Sc", "Si", "Si", "Si", "O", "O", "O", "O", "O", "O", "O", "O", "O", "Si", "Si", "Si", "Sc", "Sc", "Sc", "O", "O", "O", "O", "O", "O", "O", "O", "O", "O", "O", "O", "Sc", "Sc", "Sc", "Si", "Si", "Si", "O", "O", "O", "O", "O", "O", "O", "O", "O", "Si", "Si", "Si", "Sc", "Sc", "Sc", "O", "O", "O", "O", "O", "O", "Ti", "Ti", "Ti", "Ti", "Ti", "Ti", "Ti", "Ti", "Ti", "Ti", "Ti", "Ti", "Ti", "Ti", "Ti", "Ti", "Ti", "Ti", "Ti", "Ti", "Ti", "Ti", "Ti", "Ti", "Ti", "Ti", "Ti", "Ti", "Ti", "Ti", "Ti", "Ti", "Ti", "Ti", "Ti", "Ti", "Ti", "Ti", "Ti", "Ti"], "positions_angstrom": [[-7.572, 2.841, 5.71], [-2.895, 2.841, 5.71], [-6.854, -2.453, 5.71], [-4.588, 0.569, 5.5], [-8.546, -4.725, 5.5], [-9.265, 0.569, 5.5], [-1.323, -0.685, 6.15], [-10.676, -0.685, 6.15], [-6.0, -0.685, 6.15], [-8.347, 1.584, 6.372], [-3.671, 1.584, 6.372], [-7.629, -3.709, 6.372], [-7.261, 0.571, 7.137], [-2.584, 0.571, 7.137], [-11.938, 0.571, 7.137], [-9.28, 2.179, 7.575], [-4.604, 2.179, 7.575], [-8.562, -3.114, 7.575], [-6.113, 4.307, 8.031], [-10.071, -0.987, 8.031], [-5.395, -0.987, 8.031], [-5.221, 3.122, 8.72], [-9.18, -2.172, 8.72], [-4.503, -2.172, 8.72], [-6.827, 0.227, 9.165], [-2.15, 0.227, 9.165], [-11.504, 0.227, 9.165], [-3.306, -1.49, 9.593], [-4.024, 3.803, 9.593], [-7.982, -1.49, 9.593], [-6.17, 2.132, 9.595], [-10.129, -3.162, 9.595], [-5.452, -3.162, 9.595], [-8.209, 0.964, 10.716], [-3.54, 0.986, 10.669], [-7.462, -4.323, 10.65], [-6.438, 4.651, 10.764], [-10.37, -0.674, 10.752], [-5.74, -0.62, 10.769], [-7.552, 2.894, 11.052], [-11.51, -2.383, 11.079], [-6.828, -2.388, 11.096], [-4.46, -0.018, 11.552], [-13.783, -0.035, 11.536], [-9.107, -0.086, 11.585], [-3.593, -1.227, 12.219], [-4.287, 4.089, 12.278], [-8.194, -1.226, 12.322], [-5.017, 0.892, 12.788], [-8.959, -4.334, 12.681], [-9.794, 0.764, 12.786], [-7.005, 2.609, 13.105], [-10.917, -2.621, 13.109], [-6.12, -2.583, 13.156], [-5.977, 1.607, 13.857], [-9.929, -3.711, 13.794], [-10.653, 1.547, 13.881], [-2.968, -1.458, 14.134], [-12.224, -1.412, 14.252], [-7.47, -1.467, 14.319], [-9.529, 2.068, 14.983], [-5.044, 2.396, 14.972], [-8.874, -3.063, 14.88], [-6.766, 0.476, 14.746], [-2.173, 0.386, 14.465], [-11.702, 0.546, 14.666], [-6.13, 3.406, 16.596], [-9.42, 3.268, 16.701], [-10.703, 0.478, 16.521], [-10.642, 5.778, 16.476], [-12.125, 3.327, 17.254], [-13.366, 0.76, 16.409], [-13.38, 5.854, 16.522], [-14.804, 3.288, 16.58], [-7.758, 5.616, 16.493], [-17.549, 3.077, 16.934], [-6.204, 4.823, 18.88], [-9.15, 4.864, 18.903], [-10.496, 2.051, 18.979], [-10.421, 7.442, 18.916], [-11.876, 5.034, 19.014], [-13.498, 2.066, 19.005], [-7.765, 2.327, 18.783], [-14.68, 4.738, 18.888], [-16.157, 2.118, 18.951], [-12.084, -0.38, 18.861], [-6.389, 3.283, 21.296], [-9.195, 3.283, 21.296], [-10.707, 0.636, 21.296], [-10.49, 5.93, 21.296], [-12.001, 3.283, 21.296], [-13.513, 0.636, 21.296], [-13.296, 5.93, 21.296], [-14.807, 3.283, 21.296], [-7.684, 5.93, 21.296], [-17.613, 3.283, 21.296], [-6.317, 5.047, 23.61], [-9.123, 5.047, 23.61], [-10.634, 2.4, 23.61], [-10.417, 7.694, 23.61], [-11.929, 5.047, 23.61], [-13.44, 2.4, 23.61], [-7.828, 2.4, 23.61], [-14.735, 5.047, 23.61], [-16.246, 2.4, 23.61], [-12.146, -0.246, 23.61]]}, "structure_relaxed_by_DFT": {"cell_angstrom": [[-5.395, 5.293, 0.0], [-8.635, -5.293, 0.0], [0.0, 0.0, 29.11]], "elements": ["O", "O", "O", "O", "O", "O", "Sc", "Sc", "Sc", "Si", "Si", "Si", "O", "O", "O", "O", "O", "O", "O", "O", "O", "Si", "Si", "Si", "Sc", "Sc", "Sc", "O", "O", "O", "O", "O", "O", "O", "O", "O", "O", "O", "O", "Sc", "Sc", "Sc", "Si", "Si", "Si", "O", "O", "O", "O", "O", "O", "O", "O", "O", "Si", "Si", "Si", "Sc", "Sc", "Sc", "O", "O", "O", "O", "O", "O", "Ti", "Ti", "Ti", "Ti", "Ti", "Ti", "Ti", "Ti", "Ti", "Ti", "Ti", "Ti", "Ti", "Ti", "Ti", "Ti", "Ti", "Ti", "Ti", "Ti", "Ti", "Ti", "Ti", "Ti", "Ti", "Ti", "Ti", "Ti", "Ti", "Ti", "Ti", "Ti", "Ti", "Ti", "Ti", "Ti", "Ti", "Ti", "Ti", "Ti"], "positions_angstrom": [[-7.572, 2.841, 5.71], [-2.895, 2.841, 5.71], [-6.854, -2.453, 5.71], [-4.588, 0.569, 5.5], [-8.546, -4.725, 5.5], [-9.265, 0.569, 5.5], [-1.323, -0.685, 6.15], [-10.676, -0.685, 6.15], [-6.0, -0.685, 6.15], [-8.347, 1.584, 6.372], [-3.671, 1.584, 6.372], [-7.629, -3.709, 6.372], [-7.261, 0.571, 7.137], [-2.584, 0.571, 7.137], [-11.938, 0.571, 7.137], [-9.28, 2.179, 7.575], [-4.604, 2.179, 7.575], [-8.562, -3.114, 7.575], [-6.113, 4.307, 8.031], [-10.071, -0.987, 8.031], [-5.395, -0.987, 8.031], [-5.221, 3.122, 8.72], [-9.18, -2.172, 8.72], [-4.503, -2.172, 8.72], [-6.827, 0.227, 9.165], [-2.15, 0.227, 9.165], [-11.504, 0.227, 9.165], [-3.306, -1.49, 9.593], [-4.024, 3.803, 9.593], [-7.982, -1.49, 9.593], [-6.17, 2.132, 9.595], [-10.129, -3.162, 9.595], [-5.452, -3.162, 9.595], [-8.205, 0.957, 10.661], [-3.555, 0.993, 10.647], [-7.461, -4.333, 10.621], [-6.436, 4.65, 10.742], [-10.366, -0.675, 10.729], [-5.744, -0.616, 10.745], [-7.558, 2.891, 11.059], [-11.508, -2.38, 11.104], [-6.838, -2.393, 11.118], [-4.475, -0.006, 11.543], [-13.78, -0.037, 11.531], [-9.095, -0.084, 11.56], [-3.595, -1.217, 12.176], [-4.283, 4.08, 12.258], [-8.183, -1.219, 12.295], [-5.032, 0.881, 12.797], [-8.943, -4.31, 12.652], [-9.76, 0.816, 12.726], [-7.033, 2.583, 13.068], [-10.911, -2.654, 13.086], [-6.107, -2.591, 13.105], [-6.025, 1.591, 13.85], [-9.921, -3.728, 13.792], [-10.642, 1.542, 13.838], [-3.019, -1.471, 14.101], [-12.22, -1.449, 14.27], [-7.446, -1.497, 14.347], [-9.539, 2.078, 14.946], [-5.13, 2.415, 14.955], [-8.872, -3.085, 14.876], [-6.814, 0.481, 14.752], [-2.132, 0.335, 14.439], [-11.682, 0.528, 14.601], [-6.095, 3.488, 16.561], [-9.472, 3.309, 16.661], [-10.72, 0.551, 16.47], [-10.648, 5.842, 16.484], [-12.13, 3.338, 17.2], [-13.368, 0.787, 16.406], [-13.456, 5.894, 16.518], [-14.872, 3.308, 16.558], [-7.838, 5.658, 16.451], [-17.537, 3.127, 16.963], [-6.184, 4.918, 18.825], [-9.12, 4.921, 18.842], [-10.456, 2.091, 18.911], [-10.403, 7.47, 18.879], [-11.854, 5.068, 18.94], [-13.472, 2.154, 18.973], [-7.714, 2.388, 18.686], [-14.71, 4.771, 18.838], [-16.128, 2.141, 18.909], [-12.075, -0.278, 18.839], [-6.418, 3.338, 21.236], [-9.224, 3.338, 21.236], [-10.735, 0.692, 21.236], [-10.518, 5.985, 21.236], [-12.029, 3.338, 21.236], [-13.541, 0.692, 21.236], [-13.324, 5.985, 21.236], [-14.835, 3.338, 21.236], [-7.712, 5.985, 21.236], [-17.641, 3.338, 21.236], [-6.345, 5.103, 23.549], [-9.151, 5.103, 23.549], [-10.663, 2.456, 23.549], [-10.445, 7.75, 23.549], [-11.957, 5.103, 23.549], [-13.469, 2.456, 23.549], [-7.857, 2.456, 23.549], [-14.763, 5.103, 23.549], [-16.274, 2.456, 23.549], [-12.174, -0.19, 23.549]]}, "notes_on_the_results": {"warnings": ["The ceramic's top, from which the height is taken, is at its highest O, and 0.20 Å above the bare face's. Of the atoms in its outer 1 Å, 4 of 6 O have risen by 0.12 to 0.24 Å and 2 of 3 Sc have risen by 0.18 to 0.25 Å. The rest have kept their heights within 0.1 Å.", "By PET-MAD's energies of known phases, these two would react, by 0.45 eV an atom. This is their contact before any new phase has grown."]}, "run_times": ["search of a film's placings with PET-MAD (106 atoms): 67 s on 16 vCPUs (AMD EPYC).", "r²SCAN+rVV10 relaxation of a slab, 5 runs (40 to 106 atoms): 78 to 725 s each on 16 vCPUs (AMD EPYC, Intel Xeon).", "r²SCAN+rVV10 levels of a slab (106 atoms): 191 s on 16 vCPUs (Intel Xeon)."]}